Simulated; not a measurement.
{"property": "capture of carriers at a defect's level", "host": "crystalline InGaZnO₄, with Ga and Zn ordered in rows", "formula": "InGaZnO4", "space_group": "P2/m", "defect": "F on a site of O next to N on a site of O", "symbol": "F_O–N_O", "level": "(+2/+1)", "method": "Every value is calculated by DFT, and not measured, in a plane-wave PAW program. The cell has 168 sites, on r²SCAN's lattice. Each charge's start came from a search of many sites, shapes and spins in r²SCAN and HSE06, on an earlier build. HSE06 relaxed those starts. To find two states that a downhill path joins, one charge's structure is then given the other charge and relaxed. There is no spin–orbit coupling, dispersion term, vibrational entropy or narrowing of the gap by vibrations.", "no_result_in_HSE06": "When the lowest F_O–N_O(+2) was given an electron, a carrier stayed spread over the cell as it relaxed. When the lowest F_O–N_O(+1) was given a hole, it relaxed to a state 0.86 eV above the lowest F_O–N_O(+2), which lies on site 1 of O's 4 kinds (2 Ga and 2 Zn at a mean 1.99 Å in the crystal) and site 3 of O's 4 kinds (2 Ga and 2 Zn at a mean 2.03 Å in the crystal). No two localised states with their level in the gap were obtained. So it has no curves, which doesn't show that the real defect lacks this level.", "run_times": ["HSE06 relaxation and search for lower electronic states in the DFT code, 4 runs (168 atoms): 25 to 275 s each on one H100."]}